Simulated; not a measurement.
{"formula": "Ti5Cu2Ga5", "space_group": "C2/m", "property": "orbital make-up of the electronic states", "method": {"name": "r²SCAN, with Löwdin's projections of the states", "program": "our DFT code", "known_error": "In our tests on 61 crystals, our DFT code and VASP agreed within 0.05 eV on a centre and 1 point on a share nine times in ten, but another choice of orbitals often changes a share by 10 to 60% of itself, and typically moves a centre by 0.1 eV, or by 0.3 for an early metal's d and 0.7 for a metal's p."}, "notes": ["Our DFT code projects the states on free atoms' orbitals, made orthogonal by Löwdin's method, and our own script averages over energy, so counts and shares are approximate.", "A shell's centre is the mean energy of the middle 80% of its filled states, over all its element's atoms, and its marks are the means around their 10% and 90% points. Its count includes its share of the bonds, so a formally empty shell has one too.", "Energies are from the Fermi level, and states are counted down to −12 eV, or −17 for Ti 3d, Ga 4s and Ga 4p. A shell may have gaps between its marks, so its centre is a mean and needn't be a level. Weight in a distant band can pull a mark far out, and the centre too.", "Densities of states are of both spins, and are converged to about 5%, except beside narrow peaks and in dips. Those at the Fermi level are averaged over about 0.1 eV, so beside a steep edge they take in its tail.", "The rest of the states lies in shells that aren't named, such as most elements' outer s, or in no orbital, as between the atoms. Most metals' empty p shells aren't projected on, so their neighbours' counts and shares take in part of that weight.", "The remaining notes are on the crystal's structure and ground state.", "r²SCAN can give a metal moments that are too large, or that the real one lacks, and can choose the wrong order."], "structure": {"cell": {"a": 13.406, "b": 4.099, "c": 8.371, "beta": 127.55}, "sites": [["Ti", "2a", 0, 0, 0], ["Ti", "4i", 0.0978, 0, 0.7831], ["Ti", "4i", 0.1726, 0, 0.5185], ["Cu", "4i", 0.3483, 0, 0.9488], ["Ga", "2d", 0, 0.5, 0.5], ["Ga", "4i", 0.2589, 0, 0.2086], ["Ga", "4i", 0.4356, 0, 0.7403]], "relaxed_in": "r²SCAN", "starting_structure": "a calculated one from the Alexandria database"}, "values": {"filled_shells": {"Ti 3d": {"electrons_per_atom": 2.9, "centre_eV": -1.56, "lower_mark_eV": -4.7, "upper_mark_eV": -0.3}, "Cu 3d": {"electrons_per_atom": 9.6, "centre_eV": -3.68, "lower_mark_eV": -4.4, "upper_mark_eV": -2.5}, "Ga 4s": {"electrons_per_atom": 1.2, "centre_eV": -6.91, "lower_mark_eV": -9.4, "upper_mark_eV": -2.7}, "Ga 4p": {"electrons_per_atom": 2.6, "centre_eV": -3.06, "lower_mark_eV": -7.1, "upper_mark_eV": -0.9}}, "states_at_the_fermi_level_per_eV_per_atom": 0.52, "mean_states_per_eV_per_atom_in_ranges_from_the_fermi_level": {"−1.5 to 0 eV": 0.72, "−0.3 to 0 eV": 0.51, "0 to 0.3 eV": 0.59, "0 to 1.5 eV": 0.79}, "shares_at_the_fermi_level_percent": {"Ti 3d": 77, "Ga 4p": 11, "Cu 3d": 4, "Ga 4s": 1, "the rest": 6}, "states_at_the_fermi_level_per_eV_per_atom_of_its_element": {"Ti 3d": 0.97, "Cu 3d": 0.13, "Ga 4s": 0.013, "Ga 4p": 0.14}}, "ground_state": {"method": "r²SCAN", "program": "our DFT code", "energy_above_hull_meV_per_atom": 46, "magnetic_order": "antiferromagnetic"}, "notes_on_the_results": {"notes": ["Within 1.5 eV of the Fermi level the density of states, per eV and atom and averaged over about 0.1 eV, is highest (1.14) at +1.15 eV. Within 1.5 eV of the Fermi level it is lowest (0.47) at −0.10 eV."]}, "run_times": {"this_property": ["Our DFT code, r²SCAN single point with density of states (24 atoms, 180 k-points, 900-point k-mesh for the density of states, spin-polarised): 9.6 min on 16 vCPUs (Intel Xeon)."]}}